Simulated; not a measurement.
{"formula": "Al4C2SeS", "space_group": "I-4", "property": "surface energy and band edges", "of": {"face": "(1 1 2)", "terminations": ["half a plane of Al, with 2 Al at 0.47 Å and C2SeS at 0.96 Å beneath it as cut", "half a plane of Al, with C2SeS at 1.94 Å beneath it as cut"]}, "method": {"name": "r²SCAN on a slab", "program": "dft"}, "notes": ["The cut leaves half of one plane on each side, and a face that ends in a whole plane can have very different values.", "The cut breaks 4.6 Al–C (1.96 Å), 4.6 Al–S (2.42 Å) and 4.6 Al–Se (2.47 Å) bonds per nm², for the two new faces together.", "The slab's two sides differ, so its energy and stress are their means, and any pair of numbers is in the order of the terminations.", "The slab is bare and stoichiometric. A learned potential (PET-OMat) chose its cut.", "The remaining notes are on the crystal's structure and ground state.", "The gap in r²SCAN is typically 20 to 30% too narrow, by our tests."], "caution": "Some of these results are doubtful; see the notes after them.", "values": {"mean_surface_energy_J_per_m2": null, "ionisation_energy_eV": null, "electron_affinity_eV": null}, "structure": {"cell": {"a": 5.099, "c": 9.741}, "sites": [["Al", "8g", 0.1685, 0.2448, 0.1273], ["C", "2a", 0, 0, 0], ["C", "2c", 0, 0.5, 0.25], ["Se", "2b", 0, 0, 0.5], ["S", "2d", 0, 0.5, 0.75]], "relaxed_in": "r²SCAN", "starting_structure": "a calculated one from the Open Quantum Materials Database", "slab": {"atoms": 96, "thickness_A": 17.4, "surface_cell": {"a": 7.21, "b": 12.12, "gamma": 90.0}}}, "ground_state": {"method": "r²SCAN", "program": "dft", "energy_above_hull_meV_per_atom": 8, "magnetic_order": "none"}, "notes_on_the_results": {"notes": ["As cut, the slab has an electric field inside, from a polar cut or from charge that passes between its sides, and it wasn't relaxed. Another termination of this face needn't have one. Such a field tilts a slab's levels, and makes its energy depend on its thickness. So its figures are unreliable, and none is given as a value."], "on_the_method": {"known_error": "None applies, since it gives no value."}}, "run_times": {"this_property": ["The learned potential PET-OMat, first guess at the structure, which DFT may not use (8 atoms): 12 s on 4 vCPUs (AMD EPYC).", "The learned potential PET-OMat, screening and relaxations of candidate slabs, 4 runs (at most 128 atoms): from 62 s (1 face) to 4.6 min (14 faces) on 16 vCPUs, summing to 7.9 min.", "r²SCAN single point, 19 runs: from 16 s (40 atoms, 16 k-points, cell with vacuum) to 4.2 min (96 atoms, 40 k-points, cell with vacuum) on 16 vCPUs (AMD EPYC), summing to 25 min.", "r²SCAN single point, 9 runs: from 8 s (8 atoms, 112 k-points) to 80 s (8 atoms, 1,485 k-points) on 4 vCPUs, summing to 3.5 min.", "r²SCAN relaxation in a fixed cell, 2 runs (cell with vacuum): 37 s (24 atoms, 9 k-points, 5 steps) and 2.6 min (48 atoms, 8 k-points, 6 steps) on 4 vCPUs (Intel Xeon).", "r²SCAN relaxation in a fixed cell, 5 runs (cell with vacuum): from 23 s (40 atoms, 9 k-points, 6 steps) to 2.1 min (80 atoms, 24 k-points, 6 steps) on 16 vCPUs (AMD EPYC), summing to 5.2 min.", "r²SCAN single point with band energies, 2 runs (cell with vacuum): 39 s (40 atoms, 16 k-points, bands at 20 k-points) and 79 s (72 atoms, 12 k-points, bands at 22 k-points) on 16 vCPUs (AMD EPYC).", "r²SCAN single point with band energies, 2 runs (8 atoms, bands at 1 k-point): 6 s (75 k-points) and 7 s (4×4×4 k-mesh) on 4 vCPUs (AMD EPYC).", "HSE06 single point with band energies (8 atoms, 75 k-points, bands at 2 k-points): 19 s on 16 vCPUs (AMD EPYC).", "HSE06 single point, 3 runs (cell with vacuum): from 72 s (24 atoms, 4 k-points) to 33 min (48 atoms, 12 k-points) on 16 vCPUs (AMD EPYC), summing to 62 min.", "Together these used 28 vCPU-hours.", "These runs were for 5 cuts of its faces together."]}}